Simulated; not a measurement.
{"formula": "Sc2NiAl", "space_group": "P4/mmm", "property": "plasma frequency and Fermi velocity", "method": {"name": "r²SCAN", "program": "The DFT code and BoltzTraP2 26.3.1", "known_error": "In our tests on 28 metals, its plasma frequencies missed the measured ones by 13% in the median and were mostly too high, most of all in the magnets Fe and FeSn, at 1.7 and 2.6 times the measured."}, "notes": ["BoltzTraP2 interpolated the bands from 660 irreducible k-points. The sums over the Fermi surface are at 300 K, without spin–orbit coupling. The plasma frequency is Drude's, unscreened. All electrons are taken to have one mean free path λ, which isn't calculated. Correlations that make electrons heavier are left out."], "values": {"plasma_frequency_eV": 3.76, "rms_fermi_velocity_1e5_m_per_s": 4.12, "resistivity_times_mean_free_path_1e-16_ohm_m2": 15.6, "lowest_plasma_frequency_eV": 2.16, "highest_plasma_frequency_eV": 4.34, "resistivity_times_mean_free_path_along_best_axis_1e-16_ohm_m2": 12.2, "resistivity_times_mean_free_path_along_worst_axis_1e-16_ohm_m2": 34.6}, "structure": {"cell": {"a": 3.229, "c": 6.718}, "sites": [["Sc", "2g", 0, 0, 0.2242], ["Ni", "1c", 0.5, 0.5, 0], ["Al", "1d", 0.5, 0.5, 0.5]], "relaxed_in": "r²SCAN", "starting_structure": "a calculated one from the Alexandria database"}, "ground_state": {"method": "r²SCAN", "program": "dft", "energy_above_hull_meV_per_atom": 44, "magnetic_order": "none"}, "notes_on_the_results": {"notes": ["The plasma frequency is 4.34 eV in the ab plane and 2.16 along c, with a root mean square of 3.76. On their own k-mesh, these sums have 0.56 states per eV and atom at the Fermi level.", "The resistivity times λ is 12.2 × 10⁻¹⁶ Ω m² in the ab plane and 34.6 along c, with a harmonic mean of 15.6."]}, "run_times": {"this_property": ["r²SCAN single point with band energies, 5 runs (4 atoms, 576 k-points): from 8 s (bands at 108 k-points) to 14 s (bands at 660 k-points) on 4 vCPUs (AMD EPYC), summing to 57 s.", "BoltzTraP2, band interpolation and Boltzmann transport, 3 runs (4 atoms, 4 bands): from 5 s (108 irreducible k-points) to 7 s (660 irreducible k-points) on 4 vCPUs (AMD EPYC), summing to 18 s.", "Together these used 5.0 vCPU-minutes."]}}